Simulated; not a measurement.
{"formula": "La4Ni3O10", "space_group": "Cmce", "property": "sound speeds, the Debye temperature, and rough estimates of the thermal conductivity", "method": {"name": "Christoffel's equation for sound, starting from the crystal as relaxed in BLYP", "program": "dft", "in_general": "The elastic constants, from strained cells in the ground state's own method, give the speeds and the Debye temperature. Cahill's model gives the conductivity of a glass, and Slack's formula a rough one for the crystal, with no scattering calculated and the anharmonicity guessed from Poisson's ratio. In our test on 51 measured crystals, with r²SCAN's elastic constants, Slack's was typically off by a factor of 2.6, either way. The ground state's own program gives the stresses. Our own scripts fit the elastic constants to them, and apply the published formulas."}, "caution": "Some of these results are doubtful; see the notes after them.", "values": {"longitudinal_sound_speed_of_a_polycrystal_in_km/s": null, "shear_sound_speed_of_a_polycrystal_in_km/s": null, "Debye_mean_of_the_sound_speeds_in_km/s": null, "highest_sound_speed_in_any_direction_in_km/s": null, "lowest_sound_speed_in_any_direction_in_km/s": null, "acoustic_impedance_of_a_polycrystal_in_MRayl": null, "Debye_temperature_from_the_elastic_constants_in_K": null, "least_lattice_thermal_conductivity_at_300_K_by_Cahill's_model_in_W/(m_K)": null, "lattice_thermal_conductivity_at_300_K_by_Slack's_formula_in_W/(m_K)": null}, "structure": {"cell": {"a": 5.478, "b": 28.674, "c": 5.616}, "sites": [["La", "8f", 0, 0.068, 0.4933], ["La", "8f", 0, 0.1995, 0.4846], ["Ni", "4a", 0, 0, 0], ["Ni", "8f", 0, 0.1375, 0.9934], ["O", "8e", 0.25, 0.0124, 0.25], ["O", "8e", 0.25, 0.1309, 0.25], ["O", "8e", 0.25, 0.3504, 0.25], ["O", "8f", 0, 0.0684, 0.9248], ["O", "8f", 0, 0.2177, 0.0562]], "relaxed_in": "BLYP", "starting_structure": "a measured one from the Crystallography Open Database"}, "notes_on_the_results": {"notes": ["Sound, from the elastic constants by the DFT code's BLYP: there are no speeds to give.", "Stiffness: a strain of about 1% moves atoms by up to 0.29 Å, too far for the stresses to be taken as linear in it, so there are no reliable elastic constants. The crystal is very soft along that motion, or unstable. Atoms of the site O1 move furthest, one of them roughly along [101], under the strain ε₄ = −1.5%, ε₆ = −1.5% (x along a and y in the plane of a and b).", "A linear fit to the stresses all the same gives, in GPa, C₁₁ = 169, C₁₂ = 79.3, C₁₃ = 90.7, C₂₂ = 177, C₂₃ = 94.8, C₃₃ = 202, C₄₄ = 61.4, C₅₅ = 66.9, C₆₆ = 40.0 (atoms relaxed under strains of about 1%, x along a and y in the plane of a and b, averaged over magnetic domains). Hill's mean of those gives a bulk modulus of 119 GPa and a shear modulus of 51.5 GPa. These numbers may be far off, and don't count as results."]}, "run_times": {"this_calculation": ["BLYP relaxation in a fixed cell for the elastic constants, 9 runs (68 atoms, 256 k-points, spin-polarised): from 12 min (5 steps) to 93 min (22 steps) on 32 vCPUs, summing to 8.3 h."]}}